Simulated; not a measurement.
{"formula": "K3Zn2NiF9", "space_group": "P-3m1", "property": "effective masses", "method": {"name": "r²SCAN+U without spin–orbit coupling or phonons, as the bare bands' conductivity masses, averaged over each edge's carriers at 300 K", "program": "The DFT code and BoltzTraP2 26.3.1"}, "notes": ["A carrier's mass is the harmonic mean over directions.", "The distance to the next band is the least at one k-point, among the states within 0.1 eV of the edge.", "The masses are averaged over magnetic domains.", "The moments are held in their order, which a real crystal may have lost at 300 K. Another order, even of nearly the same energy, can halve or double a heavy mass.", "Values are capped at 50 mₑ. A heavier mass is only rough, and the interpolation's noise can make it far too light.", "These masses can depend strongly on the U, and with the same U two codes differed by a quarter in one of our tests. Real carriers in such a crystal may hop as small polarons, which are left out.", "The remaining notes are on the crystal's structure and ground state.", "In our tests on five chlorides and bromides, the gap in r²SCAN with a U was up to 1.5 eV too narrow. We have tested no fluoride, whose gap may be several eV too narrow.", "r²SCAN+U can choose the wrong magnetic order, or give one to a crystal that really has none."], "caution": "Some of these results are doubtful; see the notes after them.", "values": {"electron_mass_mₑ": 6.9, "electron_masses_by_direction_mₑ": {"in the ab plane": 4.7, "along c": "over 50"}, "electron_density_of_states_mass_mₑ": 12, "effective_density_of_conduction_states_at_300_K_per_cm3": 1e+21, "distance_to_the_next_conduction_band_of_its_spin_eV": 0.0, "hole_mass_mₑ": 1.2, "hole_masses_by_direction_mₑ": {"in the ab plane": 1.2, "along c": 1.2}, "hole_density_of_states_mass_mₑ": 2.6, "effective_density_of_valence_states_at_300_K_per_cm3": 1.1e+20, "distance_to_the_next_valence_band_of_its_spin_eV": 0.19}, "structure": {"cell": {"a": 5.705, "c": 6.988}, "sites": [["K", "1a", 0, 0, 0], ["K", "2d", "1/3", "2/3", 0.3343], ["Zn", "2d", "1/3", "2/3", 0.8325], ["Ni", "1b", 0, 0, 0.5], ["F", "3e", 0.5, 0, 0], ["F", "6i", 0.166, 0.834, 0.6656]], "relaxed_in": "r²SCAN+U (U = 2.4 eV on Ni)", "starting_structure": "a calculated one from the Alexandria database"}, "ground_state": {"method": "r²SCAN+U", "program": "dft", "energy_above_hull_meV_per_atom": 2, "magnetic_order": "antiferromagnetic"}, "notes_on_the_results": {"notes": ["Electrons: 4.70 mₑ in the ab plane and 120 along c, with a harmonic mean of 6.92. Their density-of-states mass, with all bands and valleys, is 11.9 mₑ. At the edge's own wavevector, the next band of its spin lies 0.18 eV higher. Among the states within 0.1 eV of the edge, that vertical distance falls to zero.", "The magnetic cell is twice as large as the crystal's primitive cell. That folds the bands, so the next band can be the same one, brought from another wavevector."], "on_the_method": {"known_error": "We have no test on magnets or on bands as narrow as its electrons', whose masses depend strongly on the functional and the U, and whose real carriers often hop as small polarons."}}, "run_times": {"this_property": ["r²SCAN+U single point with band energies, 9 runs (30 atoms, 144 k-points, spin-polarised): from 23 s (bands at 1 k-point) to 5.2 min (bands at 288 k-points) on 16 vCPUs, summing to 14 min.", "BoltzTraP2, band interpolation and Boltzmann transport (30 atoms, 10 bands, 588 irreducible k-points): 26 s on 4 vCPUs (AMD EPYC).", "Together these used 3.8 vCPU-hours."]}}